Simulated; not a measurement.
{"material": "amorphous Ge₅Te₈₁Se₁₄", "nominal_atomic_percent": {"Ge": 5.0, "Se": 14.0, "Te": 81.0}, "how_its_cells_were_made": "A learned potential (a NEP) cooled 6 melts of about 100 atoms (starting temperature 1200 K) at 0.7 K/ps, under 0.3 GPa, and another, PET-MAD, annealed them. VASP, in r²SCAN+rVV10 without spin, then relaxed each glass's atoms and volume at 0 K. The melts were cooled under a load, which was chosen to bring six trial glasses near their measured densities. So fast a quench leaves more disorder than a real glass has, and the composition may really crystallise or unmix.", "cell": "Number 2 of 6. One cell's values scatter about the glass's.", "atoms_in_the_cell": {"Ge": 5, "Se": 14, "Te": 81}, "structure": {"method": "A learned potential's quench, last relaxed in r²SCAN+rVV10 by our DFT code.", "cubic_cell_side_angstrom": 15.259, "positions_angstrom": {"Ge": [[1.15, 13.45, 7.9], [1.42, 3.63, 13.44], [7.14, 5.74, 2.22], [10.44, 4.23, 2.17], [3.74, 12.96, 5.43]], "Se": [[8.09, 6.12, 0.12], [3.44, 10.74, 6.25], [3.63, 4.54, 13.29], [1.39, 1.83, 15.06], [8.29, 3.79, 3.1], [0.47, 14.46, 9.96], [0.16, 5.48, 14.26], [0.53, 2.74, 11.5], [3.15, 14.5, 7.19], [10.47, 6.46, 1.31], [4.37, 9.97, 2.97], [14.42, 12.27, 14.73], [14.65, 13.7, 6.28], [13.79, 10.63, 2.97]], "Te": [[6.24, 2.4, 9.49], [8.6, 6.34, 10.08], [4.88, 7.85, 4.41], [0.12, 2.46, 7.56], [13.23, 15.23, 9.51], [4.93, 3.44, 15.22], [13.4, 8.46, 14.97], [6.89, 5.08, 11.8], [1.55, 13.29, 14.83], [9.1, 14.37, 2.99], [10.1, 11.12, 13.3], [14.94, 11.16, 10.63], [15.16, 0.79, 5.32], [2.16, 7.65, 11.71], [0.55, 10.66, 4.59], [7.13, 6.27, 7.68], [11.44, 7.02, 13.2], [14.99, 7.53, 8.18], [8.12, 12.33, 10.77], [5.15, 13.92, 12.86], [11.91, 9.17, 3.91], [9.15, 3.76, 13.8], [11.42, 9.11, 11.33], [1.08, 0.23, 13.04], [8.17, 10.74, 1.74], [3.31, 4.88, 8.03], [4.67, 7.26, 8.55], [10.98, 11.3, 5.72], [3.03, 2.13, 5.21], [7.19, 12.72, 7.26], [10.86, 11.76, 9.53], [10.94, 9.77, 0.4], [6.57, 1.4, 6.94], [7.16, 9.95, 7.12], [13.25, 14.91, 2.23], [1.05, 5.35, 9.5], [5.49, 7.25, 12.93], [7.06, 9.8, 10.79], [13.11, 6.78, 2.04], [2.76, 9.3, 13.88], [12.04, 5.7, 7.41], [9.63, 3.19, 9.17], [6.8, 0.99, 12.8], [14.65, 6.87, 5.52], [1.46, 4.38, 4.7], [5.57, 13.99, 1.03], [9.77, 1.28, 4.57], [9.91, 0.37, 8.67], [6.24, 13.32, 4.77], [10.68, 2.2, 11.98], [14.75, 8.45, 11.42], [2.34, 13.43, 3.25], [10.79, 2.32, 0.42], [7.17, 0.84, 0.39], [4.29, 14.22, 10.21], [7.66, 8.96, 13.41], [1.44, 8.1, 4.04], [12.14, 13.54, 11.44], [4.25, 10.63, 10.04], [12.67, 5.08, 11.68], [7.58, 7.66, 3.94], [12.96, 3.3, 8.58], [2.98, 11.66, 12.37], [5.71, 9.69, 0.83], [3.66, 1.64, 10.25], [9.36, 14.94, 12.25], [11.46, 0.22, 6.43], [1.11, 4.73, 1.97], [13.25, 4.04, 14.41], [4.58, 5.26, 2.12], [1.73, 10.87, 8.36], [3.88, 0.38, 2.66], [14.3, 2.88, 1.79], [12.52, 4.1, 3.77], [5.56, 3.33, 5.24], [13.48, 11.08, 8.24], [8.57, 12.77, 15.15], [12.93, 14.3, 14.81], [9.89, 9.42, 7.51], [11.48, 12.97, 3.09], [9.7, 4.36, 6.54]]}}, "density": {"method": "The volume that VASP's r²SCAN+rVV10 gave after the learned potential's quench.", "known_error": "It was about 4% under the measured density in 32 chalcogenide glasses and films.", "g_per_cm3": 5.52}, "thermal_conductivity": {"method": "Calculated by the harmonic theory of Allen and Feldman, in r²SCAN+rVV10 without spin, by our plane-wave PAW DFT code. That relaxed the cell's atoms again at its volume, to 0.003 eV/Å, and found its force constants by perturbation theory, at 300 eV and Γ. They were interpolated to 4×4×4 wavevectors. The long-ranged forces of the Born charges are left out in this cell, and the levels there are smeared by 0.05 eV. A mode's diffusivity sums its couplings to the others by the heat flux, and we gave that sum's delta function a Gaussian's standard deviation of 0.27 meV, which is four spacings of the lower half of the modes. The modes have Bose–Einstein statistics, and the structure is frozen at every temperature. Anharmonicity, the long free paths of sound waves, any electrons' heat and a film's interfaces are left out.", "known_error": "It usually reads low, and it failed its check on changes. For about 35 chalcogenide glasses and films at room temperature, it gave a median of about 0.75 of the measured value, and 0.6 to 1.15 for eight in ten. Most bulk selenides read about 0.7, as did Ge₂Sb₂Te₅, the best-measured film, while one laboratory's films and two Te-rich glasses mostly read high. It followed the changes among bulk Ge–Ga–Se glasses, but among like tellurides it did worse than assuming none. Other temperatures are unchecked, and many such glasses soften or crystallise below 600 K.", "at_300_k_w_per_m_k": 0.129, "along_x_y_and_z_at_300_k_w_per_m_k": [0.146, 0.119, 0.123], "by_temperature_w_per_m_k": {"100 K": 0.123, "150 K": 0.127, "200 K": 0.128, "250 K": 0.129, "300 K": 0.129, "400 K": 0.13, "500 K": 0.13, "600 K": 0.13}, "notes_on_the_results": {"cautions": ["Its response to a field was very uneven, or off by over 10% by the program's estimate, so it was run again without the field."]}}, "run_times": ["r²SCAN+rVV10 relaxation, perturbation theory with a field and Allen–Feldman sums in our DFT code (100 atoms): 3,885 s on 16 vCPUs (AMD EPYC).", "r²SCAN+rVV10 relaxation, perturbation theory and Allen–Feldman sums in our DFT code (100 atoms): 3,618 s on 16 vCPUs (AMD EPYC)."]}